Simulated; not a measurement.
{"material": "MoSTe on WSeTe", "family": "stacked monolayers of transition-metal dichalcogenides", "design": {"first": "WSeTe", "second": "MoSTe"}, "what": "The band offsets of one monolayer on another. The barrier for an electron is the second sheet's conduction edge less the first's, and for a hole the first's valence edge less the second's. Where a sheet's two faces are of different elements, the one named last faces the other sheet. A polar sheet's free structure may be given either way up. No sheet's stability was tested. Structures are Cartesian, in Å.", "method": "Each free sheet is relaxed in r²SCAN+rVV10 within its structure type, after a rough relaxation in PBEsol. Its band edges against the vacuum are HSE06's, with r²SCAN's shift by spin–orbit coupling. A slightly strained common cell, relaxed in r²SCAN+rVV10, adds the dipole that joining makes. It stands for a twisted or incommensurate stack, on which the spacing and binding depend. The sheets' mixing of states and screening of each other are left out, as are excitons, and an alloy is one ordered cell. All is in VASP, without spin polarisation.", "check_against_measurements": {"summary": "Five measured barriers for electrons, all between dichalcogenides of Mo, W or Pt, were missed by 0.07 eV on average, and the difference between two that share a sheet by 0.13 eV, against 0.29 for predicting no change. Three are differences of excitons' energies that neglect their binding, so are probably too small (Baranowski 2017, Catanzaro 2023, Zhao 2024), one is converted from a valence offset (Li 2021, with Goryca 2019's gaps), and the only one from tunnelling spectra was missed by 0.26 eV (Zhang 2025). No polar sheet, no sheet of Zr, Hf or Pd, and no gap or binding energy was checked.", "properties": {"barrier for electrons": {"bar": "missed, with only five measured junctions and four independent changes, where it asks for six of each (their error in a change was 0.13 eV, against 0.29 for predicting none)", "least_change_taken_as_resolved": "0.3 eV"}}, "failed": {"barrier for holes": "an error in a change of 1.12 eV, against a bar of 0.35 and 1.07 for predicting no change, mostly through three doubtful measurements among nine"}}, "caution": "Some of these results are doubtful; see the notes after them.", "first": {"name": "WSeTe", "formula": "WTeSe", "structure_type": "trigonal prisms, like MoS₂", "edges_against_the_facing_vacuum_eV": {"r2SCAN": {"valence": -4.731, "conduction": -3.255}, "HSE06": {"valence": -4.903, "conduction": -3.104}, "HSE06_with_spin_orbit_shift": {"valence": -4.648, "conduction": -3.154}}, "edges_in_this_cell's_zone": ["K", "K"], "gap_eV": 1.493, "least_direct_gap_eV": 1.493, "vacuum_rise_from_far_to_facing_side_eV": -0.772, "before_relaxing": {"symbols": ["Se", "W", "Te"], "cell": [[3.3667, 0.0, 0.0], [-1.68335, 2.915648, 0.0], [0.0, 0.0, 17.626594]], "positions": [[-0.0, 1.943765, 7.0], [0.0, 0.0, 8.681272], [-0.0, 1.943765, 10.626594]]}, "relaxed": {"symbols": ["Se", "W", "Te"], "cell": [[3.420132, 0.0, 0.0], [-1.710066, 2.961921, 0.0], [0.0, 0.0, 17.471381]], "positions": [[-0.0, 1.974614, 7.0], [-0.0, 0.0, 8.614194], [-0.0, 1.974614, 10.471381]]}}, "second": {"name": "MoSTe", "formula": "MoTeS", "structure_type": "trigonal prisms, like MoS₂", "edges_against_the_facing_vacuum_eV": {"r2SCAN": {"valence": -4.525, "conduction": -3.407}, "HSE06": {"valence": -4.752, "conduction": -3.243}, "HSE06_with_spin_orbit_shift": {"valence": -4.738, "conduction": -3.248}}, "edges_in_this_cell's_zone": ["0.06 Å⁻¹ from Γ", "K"], "gap_eV": 1.49, "least_direct_gap_eV": 1.747, "vacuum_rise_from_far_to_facing_side_eV": -1.564, "before_relaxing": {"symbols": ["S", "Mo", "Te"], "cell": [[3.1571, 0.0, 0.0], [-1.57855, 2.734129, 0.0], [0.0, 0.0, 17.622371]], "positions": [[-0.0, 1.822753, 7.0], [0.0, 0.0, 8.576602], [-0.0, 1.822753, 10.622371]]}, "relaxed": {"symbols": ["S", "Mo", "Te"], "cell": [[3.353592, 0.0, 0.0], [-1.676796, 2.904296, 0.0], [0.0, 0.0, 17.358721]], "positions": [[-0.0, 1.936197, 7.0], [-0.0, 0.0, 8.468787], [-0.0, 1.936197, 10.358721]]}}, "alignment": "type II, with electrons in MoSTe and holes in WSeTe, 1.41 eV apart", "barriers_from_first_into_second_eV": {"electron": -0.084, "hole": 0.08}, "stack": {"principal_strains": [[-0.0097, -0.0097], [0.01, 0.01]], "spacing_A": 3.983, "rigid_binding_meV_per_A2": 17.78, "rise_of_second_sheet_by_the_dipole_eV": 0.009, "before_relaxing": {"symbols": ["Se", "W", "Te", "Se", "W", "Te", "Se", "W", "Te", "Se", "W", "Te", "Se", "W", "Te", "Se", "W", "Te", "Se", "W", "Te", "S", "Mo", "Te", "S", "Mo", "Te", "S", "Mo", "Te", "S", "Mo", "Te", "S", "Mo", "Te", "S", "Mo", "Te", "S", "Mo", "Te"], "cell": [[8.961227, 0.0, 0.0], [-4.480614, 7.76065, 0.0], [0.0, 0.0, 24.412102]], "positions": [[3.840526, 0.73911, 7.0], [5.760789, 1.108664, 8.614194], [3.840526, 0.73911, 10.471381], [3.200438, 4.065103, 7.0], [5.120701, 4.434657, 8.614194], [3.200438, 4.065103, 10.471381], [0.640088, 1.847774, 7.0], [2.56035, 2.217329, 8.614194], [0.640088, 1.847774, 10.471381], [2.56035, 7.391096, 7.0], [0.0, 0.0, 8.614194], [2.56035, 7.391096, 10.471381], [-0.0, 5.173767, 7.0], [1.920263, 5.543322, 8.614194], [-0.0, 5.173767, 10.471381], [6.400876, 2.956438, 7.0], [-0.640088, 3.325993, 8.614194], [6.400876, 2.956438, 10.471381], [-3.200438, 6.282431, 7.0], [-1.280175, 6.651986, 8.614194], [-3.200438, 6.282431, 10.471381], [2.230263, 4.974212, 17.412102], [1.590175, 6.821986, 15.943315], [2.230263, 4.974212, 14.053381], [4.790613, 2.756884, 17.412102], [4.150526, 4.604657, 15.943315], [4.790613, 2.756884, 14.053381], [7.350964, 0.539555, 17.412102], [6.710876, 2.387329, 15.943315], [7.350964, 0.539555, 14.053381], [-0.970175, 3.865548, 17.412102], [-1.610263, 5.713322, 15.943315], [-0.970175, 3.865548, 14.053381], [1.590175, 1.648219, 17.412102], [0.950088, 3.495993, 15.943315], [1.590175, 1.648219, 14.053381], [-0.330088, 7.191541, 17.412102], [3.510438, 1.278664, 15.943315], [-0.330088, 7.191541, 14.053381], [5.430701, 6.082877, 17.412102], [0.31, 0.17, 15.943315], [5.430701, 6.082877, 14.053381]]}, "relaxed": {"symbols": ["Se", "W", "Te", "Se", "W", "Te", "Se", "W", "Te", "Se", "W", "Te", "Se", "W", "Te", "Se", "W", "Te", "Se", "W", "Te", "S", "Mo", "Te", "S", "Mo", "Te", "S", "Mo", "Te", "S", "Mo", "Te", "S", "Mo", "Te", "S", "Mo", "Te", "S", "Mo", "Te"], "cell": [[8.961227, 0.0, 0.0], [-4.480614, 7.76065, 0.0], [0.0, 0.0, 24.820071]], "positions": [[3.840631, 0.739176, 7.000452], [5.760495, 1.108575, 8.627195], [3.839486, 0.741254, 10.500389], [3.200463, 4.064907, 7.000483], [5.121648, 4.434092, 8.626016], [3.201539, 4.064051, 10.499962], [0.639769, 1.847806, 7.000304], [2.559906, 2.217667, 8.626652], [0.636693, 1.848634, 10.497732], [2.560163, 7.390865, 7.000278], [-0.000728, 2.7e-05, 8.625457], [2.559218, 7.387338, 10.497705], [-6.4e-05, 5.173826, 7.000964], [1.920373, 5.54207, 8.625995], [0.000819, 5.174214, 10.500497], [6.400781, 2.956415, 7.00052], [-0.640608, 3.326516, 8.626504], [6.402039, 2.956125, 10.501021], [-3.200256, 6.282511, 7.0], [-1.278999, 6.653067, 8.625778], [-3.198373, 6.283783, 10.493989], [2.230975, 4.973837, 17.819763], [1.590063, 6.822498, 16.360441], [2.228742, 4.976405, 14.48058], [4.791253, 2.756687, 17.819481], [4.149473, 4.604133, 16.360699], [4.789502, 2.756218, 14.47994], [7.351033, 0.541447, 17.819447], [6.71072, 2.388007, 16.360259], [7.351554, 0.542799, 14.483444], [-0.970503, 3.865606, 17.819709], [-1.610187, 5.712458, 16.36061], [-0.970388, 3.864076, 14.479806], [1.589766, 1.649293, 17.820071], [0.950291, 3.496233, 16.359661], [1.594203, 1.647346, 14.483095], [-0.329685, 7.191667, 17.819455], [3.511063, 1.278205, 16.36071], [-0.33007, 7.189981, 14.481117], [5.430738, 6.081213, 17.819723], [0.310318, 0.170451, 16.361658], [5.428412, 6.081534, 14.487368]]}}, "notes_on_the_results": {"warnings": ["One barrier is too near zero for this method to settle the type of alignment."]}, "run_times": ["r²SCAN+rVV10 relaxation of a free sheet in VASP, on 9×9 k-points (3 atoms): 325 s on 16 vCPUs (Intel Xeon).", "r²SCAN and HSE06 bands of a free sheet in VASP, on 18×18 k-points, 2 runs (3 atoms): 241 to 262 s each on 16 vCPUs (Intel Xeon).", "r²SCAN bands of a free sheet with spin–orbit coupling in VASP, on 36×36 k-points, 2 runs (3 atoms): 333 to 470 s each on 16 vCPUs (AMD EPYC, Intel Xeon).", "r²SCAN+rVV10 relaxation of a free sheet in VASP, on 10×10 k-points (3 atoms): 472 s on 16 vCPUs (Intel Xeon).", "r²SCAN+rVV10 search for the stack's spacing in VASP, on 3×3 k-points (42 atoms): 3,419 s on 16 vCPUs (AMD EPYC).", "r²SCAN+rVV10 relaxation of the stack in VASP, on 3×3 k-points (42 atoms): 1,429 s on 16 vCPUs (AMD EPYC).", "r²SCAN+rVV10 energy and dipole of the stack in VASP, on 3×3 k-points (42 atoms): 802 s on 16 vCPUs (AMD EPYC).", "r²SCAN+rVV10 energy and dipole of the stack's lower sheet in VASP, on 3×3 k-points (21 atoms): 476 s on 16 vCPUs (Intel Xeon).", "r²SCAN+rVV10 energy and dipole of the stack's upper sheet in VASP, on 3×3 k-points (21 atoms): 360 s on 16 vCPUs (AMD EPYC)."]}